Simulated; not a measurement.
{"step": "CO* → C* + O*", "face": "Rh(100)", "about": "Part of a network of reactions for the thermal atomic layer deposition of Rh on itself. The slab was cut from the crystal at rev-vdW-DF2's lattice (a = 3.811 Å), and is 7.6 Å thick, with its lowest 60% of atoms held. In rev-vdW-DF2 its surface energy is 14% above that of the lowest face that was tried, (111). In rev-vdW-DF2's tests of this slab with Cl, CO and an adatom, a finer k-mesh than the energies' moved an energy of adsorption by up to 0.01 eV (0.6%), a wider cell (where the site was the same) by 0.007 eV (0.4%), and more held layers by 0.02 eV (1.1%), where the percentages are of those energies' mean size.", "method": "Plane-wave PAW DFT in our DFT code. rev-vdW-DF2 made the structures and vibrations, from starts that learned potentials proposed, and r²SCAN+rVV10, optB88-vdW and RPBE are single points on those structures. optB88-vdW is close kin to rev-vdW-DF2, so their agreement shows little, and RPBE has no dispersion, so it binds large fragments too weakly. A star marks what is adsorbed. Each fragment is alone in its cell on a clean face, where a film that grows is crowded and rough. Energies are electronic, with no zero-point energy unless they say so. The slab is Rh80, with its lowest 48 atoms held, in a cell of 1.16 nm² by 22.5 Å, with a dipole correction. Its k-mesh is 2×2 shifted for structures and 3×3 for energies, which are extrapolated from a Gaussian smearing of 0.2 eV. Each energy had a search for lower electronic states. rev-vdW-DF2's also tested for a magnet, and the other methods have spin only where it found one. Wavenumbers are with the slab held still, so by the reduced mass the stretch of a bond to one of its atoms is too low, by up to about half where that atom is much the lighter. Reactants and products are each at their lowest found, and apart, from runs that aren't among those timed here. Free molecules and solids were relaxed in rev-vdW-DF2 too, in cells and meshes of their own, and each method has one cutoff for them and the slab. Atoms count as bonded within 1.22 times the sum of their covalent radii plus 0.1 Å, and hollows of different stacking aren't told apart.", "search": "The learned potential PET-MAD began 18 scans and 40 guesses with the bonds half made, and refined the lowest, which it also tried at 24 other places. Another learned potential climbed from 32 copies of the lowest tops. DFT tried 2 of the lowest paths, and a lower one may exist. Moves between sites and conformers are taken to be faster than the step. One calculator jumped between all these structures, which is the likely cause of any warning on its trajectory's energy.", "known_errors": ["Against 15 barriers of small molecules on Ru, Rh, Ir and NiAl, derived from measurements (three are those of functionals that match molecular beams, one of them RPBE), the mean absolute error was 0.41 eV (46% of the mean size) in rev-vdW-DF2, 0.50 (55%) in r²SCAN+rVV10, 0.35 (39%) in optB88-vdW and 0.16 (18%) in RPBE. On average rev-vdW-DF2 put the 7 from the gas 0.56 eV (77%) too low, the 5 splittings on the surface 0.29 eV (31%) too low and the 3 recombinations 0.28 eV (22%) too high. In rev-vdW-DF2, 29 differences between them of over 0.2 eV (0.87 on average) were 58% off, and 86% had the right sign. So rev-vdW-DF2 missed our pass mark (0.2 eV and 25%, with differences under 50% off and 85% right in sign). RPBE met it. Trends between faces are barely tested. No measured case had a halogen, a precursor or a large ligand, or was on Mo or a silicide.", "A random 162 steps were searched again on PET-MAD alone, about three times as hard and from another seed. In rev-vdW-DF2 its top was over 0.1 eV lower (about 14% of a typical barrier) in 24, and that much higher in 11. Only 10 of the lower ones were converged saddles that lead to the products, and those were at most 0.5 eV lower.", "As a test of the program alone, VASP made r²SCAN+rVV10 single points on the same structures for 1099 steps of smaller fragments without spin. Its barriers differed from our DFT code's by a mean 0.004 eV (0.6% of their mean size), and by at most 0.03."], "outcome": "The top is a saddle that was converged on DFT's forces, with a negative curvature along its mode. DFT relaxations from its two sides gave the structures before and after it. Those could stop at 0.05 eV/Å, so either may be a shelf and no true minimum.", "top_above_the_reactants_eV": {"rev-vdW-DF2": 2.0, "r²SCAN+rVV10": 2.01, "optB88-vdW": 2.13, "RPBE": 2.31, "range": "0.31 eV, 15% of their mean size (0.13 eV without RPBE)"}, "top_above_the_free_molecule_eV": {"rev-vdW-DF2": -0.12, "r²SCAN+rVV10": -0.32, "optB88-vdW": 0.07, "RPBE": 0.64, "range": "0.96 eV, 334% of their mean size (0.39 eV without RPBE)", "signs": "differ"}, "reaction_energy_eV": {"rev-vdW-DF2": 0.24, "r²SCAN+rVV10": 0.05, "optB88-vdW": 0.37, "RPBE": 0.64, "range": "0.59 eV, 182% of their mean size (0.32 eV without RPBE)", "signs": "agree"}, "rates": {"about": "By transition-state theory, at kT/h over the highest in free energy of the top and the two sides, with no tunnelling, diffusion or count of equivalent paths. Where two fragments meet, a constant is per site, and is to be multiplied by both coverages. The adsorbate's atoms vibrate harmonically on a rigid slab, with imaginary modes and those under 50 cm⁻¹ raised to that, which understates the entropy of what is loosely bound.", "°C": [200, 300, 400], "forward": {"rev-vdW-DF2_zero_point_change_to_the_top_eV": -0.06, "rev-vdW-DF2_prefactor_over_the_top_at_300_°C_per_s": "1.0e+12", "log10_rate_constant_per_s": {"rev-vdW-DF2": [-8.6, -5.0, -2.5], "r²SCAN+rVV10": [-8.7, -5.1, -2.5], "optB88-vdW": [-10.0, -6.1, -3.4], "RPBE": [-11.9, -7.7, -4.8], "range": [3.3, 2.7, 2.3], "range_without_RPBE": [1.4, 1.1, 0.9]}}, "backward": {"rev-vdW-DF2_zero_point_change_to_the_top_eV": -0.01, "rev-vdW-DF2_prefactor_over_the_top_at_300_°C_per_s": "3.7e+12", "log10_rate_constant_per_s": {"rev-vdW-DF2": [-6.1, -2.8, -0.5], "r²SCAN+rVV10": [-8.1, -4.5, -2.0], "optB88-vdW": [-6.1, -2.8, -0.5], "RPBE": [-5.1, -2.0, 0.2], "range": [3.0, 2.5, 2.2], "range_without_RPBE": [2.0, 1.7, 1.5]}}, "from_the_gas": {"about": "Of an ideal gas that is trapped at every collision, and then either leaves or takes this step, on 15 sites a nm².", "collisions_per_site_and_s_at_10_Pa": [15000.0, 14000.0, 13000.0], "log10_chance_per_collision": {"rev-vdW-DF2": [-2.5, -2.7, -2.8], "r²SCAN+rVV10": [-0.5, -0.9, -1.3], "optB88-vdW": [-4.5, -4.3, -4.2], "RPBE": [-10.6, -9.4, -8.5], "range": [10.1, 8.5, 7.2], "range_without_RPBE": [4.0, 3.4, 2.9]}}}, "in_rev-vdW-DF2": {"apart": {"CO*": "C to 2 Rh", "C*": "C to 5 Rh", "O*": "O to 4 Rh"}, "along_the_path": {"before": {"eV_against_the_top_on_the_structures_mesh": -1.83, "parting_C1–O2_Å": 1.2, "bonded": "C to 4 Rh"}, "top": {"eV_against_the_top_on_the_structures_mesh": 0.0, "parting_C1–O2_Å": 1.87, "bonded": "C to 5 Rh; O to 2 Rh"}, "after": {"eV_against_the_top_on_the_structures_mesh": -1.57, "parting_C1–O2_Å": 3.21, "bonded": "C to 5 Rh; O to 4 Rh"}}, "at_the_top": {"bonds_to_the_slab_Å": {"C1–Rh(s)": [1.97, 1.97, 2.07, 2.07, 2.12], "O2–Rh(s)": [2.01, 2.01]}, "bader_charge_e": -1.01, "bader_charges_e": {"C1": -0.34, "O2": -0.66}, "work_function_eV": {"clean": 5.37, "with_it": 5.59}, "d_band_centre_of_the_bonded_atoms_when_clean_eV": -1.81, "largest_move_of_a_slab_atom_Å": 0.2, "wavenumbers_cm-1": "427i 230 334 431 503 511", "structure_Å": "C1 0.00 0.00 0.27; O2 -1.36 0.00 1.55; Rh(s) -0.06 0.00 -1.85; Rh(s) -1.48 -1.44 0.16; Rh(s) -1.48 1.44 0.16; Rh(s) 1.36 -1.41 0.11; Rh(s) 1.36 1.41 0.11"}}, "notes": ["No barrier was sought between the gas and its adsorbed state."], "run_times": ["a search for a fragment's poses with the learned potential PET-MAD (82 atoms): 196 s on 16 vCPUs (Intel Xeon).", "a search for a step's saddles with the learned potential PET-MAD (82 atoms): 565 s on 16 vCPUs (AMD EPYC).", "rev-vdW-DF2 search for a saddle and its ends in our DFT code, with the learned potential PET-MAD choosing the steps (82 atoms): 760 s on 16 vCPUs (AMD EPYC).", "rev-vdW-DF2 relaxation of a slab in our DFT code (80 atoms): 67 s on 16 vCPUs (Intel Xeon).", "rev-vdW-DF2 single point on a slab in our DFT code, with a search for lower electronic states, 3 runs (80 to 82 atoms): 26 to 1,082 s each on 16 vCPUs (AMD EPYC, Intel Xeon).", "r²SCAN+rVV10 single point on a slab in our DFT code, with a search for lower electronic states, 2 runs (80 to 82 atoms): 309 to 334 s each on 16 vCPUs (Intel Xeon).", "optB88-vdW single point on a slab in our DFT code, with a search for lower electronic states, 2 runs (80 to 82 atoms): 81 to 98 s each on 16 vCPUs (Intel Xeon).", "RPBE single point on a slab in our DFT code, with a search for lower electronic states, 2 runs (80 to 82 atoms): 41 to 54 s each on 16 vCPUs (Intel Xeon).", "searches for saddles and their ends with a learned potential, and not DFT (82 atoms): 8 s on one shared H100.", "rev-vdW-DF2 force constants of an adsorbate by finite differences in our DFT code (82 atoms): 318 s on 16 vCPUs (AMD EPYC)."]}